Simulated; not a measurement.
{"formula": "PtSnSe4", "space_group": "P2/m", "property": "dielectric response", "method": {"name": "r²SCAN perturbation theory for the field, and r²SCAN+rVV10 finite displacements for the vibrations, at 0 K", "program": "dft", "known_error": "In our tests against measurements, in r²SCAN, electronic permittivities over 5, in transition metals' compounds, were typically 16% too high (12 crystals), and static ones under 20 in those compounds were 13% off (10, mostly measured at room temperature)."}, "notes": ["In our tests on crystals that have gaps under 1.5 eV and no Pb or Bi, the electronic permittivity was up to 40% off.", "The indices and the reflectance, at normal incidence, hold well below the gap and above the vibrations, and the polarisability is by Clausius and Mossotti's relation. A single permittivity is a mean over directions, and the single index and the reflectance follow from the mean electronic permittivity. The principal indices are listed lowest first, and the birefringence is their spread.", "Tensors have x along a and y in the plane of a and b, and a Born tensor is that of the atom at its site's listed position, with a row for each direction of the field. An element's sites are numbered in the structure's order.", "The listed frequencies are harmonic, at Γ and transverse, with each degenerate set given once. Stability away from Γ wasn't calculated.", "The values leave out spin–orbit coupling."], "caution": "Some of these results are doubtful; see the notes after them.", "structure": {"cell": {"a": 6.519, "b": 3.78, "c": 5.784, "beta": 91.2}, "sites": [["Pt", "1a", 0, 0, 0], ["Sn", "1e", 0.5, 0.5, 0], ["Se", "2m", 0.3171, 0, 0.2601], ["Se", "2n", 0.1432, 0.5, 0.763]], "relaxed_in": "r²SCAN+rVV10", "starting_structure": "a calculated one from the Open Quantum Materials Database"}, "values": {"static_permittivity": 17.8, "electronic_permittivity": 13.1, "ionic_permittivity": 4.65, "refractive_index": 3.62, "principal_refractive_indices": [3.269, 3.708, 3.859], "birefringence": 0.59, "reflectance_below_the_gap": 0.322, "electronic_polarisability_Å3_per_formula_unit": 27.3, "static_permittivity_tensor": [[20.0, 0, 0.4], [0, 21.9, 0], [0.4, 0, 11.3]], "electronic_permittivity_tensor": [[13.7, 0, 0.3], [0, 14.9, 0], [0.3, 0, 10.7]], "born_charges_e": [{"site": "Pt", "mean": 0.73, "tensor": [[0.15, 0, 0.13], [0, 2.32, 0], [0.13, 0, -0.27]]}, {"site": "Sn", "mean": 4.15, "tensor": [[5.87, 0, -1.13], [0, 5.0, 0], [-0.58, 0, 1.57]]}, {"site": "Se1", "mean": -1.72, "tensor": [[-2.51, 0, 0], [0, -1.73, 0], [-0.02, 0, -0.93]]}, {"site": "Se2", "mean": -0.72, "tensor": [[-0.5, 0, 0.49], [0, -1.93, 0], [0.24, 0, 0.28]]}], "infrared_active_frequencies_cm-1": [86, 88, 135, 171, 185, 206, 210, 221, 234], "permittivity_that_each_adds": [0.08, 1.19, 1.45, 0.87, 0.3, 0.29, 0.03, 0.43, 0.01], "other_optical_frequencies_cm-1": [131, 159, 167, 174, 191, 206], "highest_polar_longitudinal_frequency_cm-1": 235}, "ground_state": {"method": "r²SCAN+rVV10", "program": "dft", "energy_above_hull_meV_per_atom": 13, "magnetic_order": "none"}, "notes_on_the_results": {"notes": ["Light that passes straight through the layers has indices of 3.703 and 3.859, which differ by 0.156. The least direct gap is only 0.90 eV in r²SCAN+rVV10, whose gaps are usually too narrow, so the electronic permittivity and the figures that grow with it may be too large. In our tests r²SCAN's ε∞ was 7% above measurement in GaAs, but 29% in Cu₂O, whose band edge has d states.", "For a field straight across the layers the static permittivity is 11.3. Of the 4.65 that the ions add to the mean permittivity, 1.45 comes from the vibration at 135 cm⁻¹ (kinetic energy 54% Se and 40% Sn), 1.19 from that at 88 cm⁻¹ (47% Sn, 32% Se and 20% Pt) and 0.87 from that at 171 cm⁻¹ (64% Se and 34% Sn). The polar vibrations' mean frequency, weighted by what each adds and taken over inverse squares, is 126 cm⁻¹.", "The lowest optical vibration's kinetic energy is 40% Se, 36% Sn and 24% Pt, and the highest one's 51% Se, 32% Pt and 17% Sn.", "The structure's symmetry forbids piezoelectricity.", "The remaining notes are on the crystal's structure and ground state.", "The crystal's relaxation moved far from the starting structure.", "The crystal lies 13 meV per atom above another structure of this formula, one from our own calculations in space group P-1.", "At its size, the gap in r²SCAN+rVV10 is typically 20 to 40% too narrow, by our tests, and can be under half the real one."]}, "run_times": {"this_property": ["r²SCAN+rVV10 finite-difference Γ-point phonons with their ground state (6 atoms, 168 k-points): 44 s on 16 vCPUs (Intel Xeon).", "r²SCAN DFPT permittivity and Born charges with their ground state (6 atoms, 168 k-points, 672-point k-mesh for the density and further k-points of its own for the field's response): 69 s on 16 vCPUs (AMD EPYC).", "Together these used 30 vCPU-minutes."]}}